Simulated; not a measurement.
{"formula": "SrNi2P4", "space_group": "I4/mmm", "property": "relaxed structure and formation energy", "method": {"name": "r²SCAN", "program": "dft", "known_error": "On compounds other than oxides and halides in our tests, it missed measured formation enthalpies by 0.06 eV per atom and volumes by 1.6% on average. Its competing phases and elements may have used any of our builds. Put on one zero, their energies agreed within 0.13 meV per atom in nine of ten, but about one magnetic run in fifty ended in another state."}, "notes": ["A learned potential took the relaxation's first steps, and DFT finished it. No distortion of lower symmetry was looked for, except any that an order of spins or orbitals brings, so the crystal may be unstable against one.", "The hull is built from a list of measured and predicted phases of these elements, in the same method. Most of those were relaxed by a learned potential and then loosely by DFT, which in a few left the potential's cell as it was.", "In our tests the cohesive energies of 22 transition metals missed by 0.4 eV per atom on average, and a compound carries its elements' errors in proportion.", "The states at the Fermi level are averaged over about 0.1 eV.", "The formation energy is relative to fcc Sr (ferromagnetic in r²SCAN, unlike the real metal; the moments lower that metal by about 8 meV per Sr atom), ferromagnetic fcc Ni and black P (measured enthalpies usually start from red P or else from white P, which lies higher)."], "values": {"formation_energy_eV_per_atom": -0.731, "energy_above_hull_meV_per_atom": 0, "cohesive_energy_eV_per_atom": 4.25, "band_gap_eV": 0.0, "states_at_fermi_level_per_eV_per_atom": 0.3, "unenhanced_sommerfeld_coefficient_mJ_per_K2_per_mol_of_atoms": 0.71, "density_g_per_cm3": 4.62, "volume_Å3_per_atom": 16.89, "magnetic_order": "none", "dimensions_of_bonding": 3, "is_polar": false, "nearest_neighbours_Å": {"Ni–P": 2.19, "Sr–P": 3.16}, "neighbours": {"Sr": "16 P (8 at 3.16 and 8 at 3.70 Å) and 8 Ni at 3.56 Å", "Ni": "4 P at 2.19 Å and 2 Ni at 2.74 Å [NiP₄ tetrahedron, angles 103 to 113°]", "P": "2 Ni at 2.19 Å, 2 P at 2.22 Å and 4 Sr (2 at 3.16 and 2 at 3.70 Å)"}, "lowest_mixture_of_other_formulas": [{"formula": "SrP2", "space_group": "P2_1/c", "share_of_atoms": 0.371, "formation_energy_eV_per_atom": -0.955, "structure_is_from": "the Materials Project"}, {"formula": "NiP2", "space_group": "Pnnm", "share_of_atoms": 0.343, "formation_energy_eV_per_atom": -0.436, "structure_is_by_analogy": true}, {"formula": "SrNi9P5", "space_group": "P6_3/mmc", "share_of_atoms": 0.286, "formation_energy_eV_per_atom": -0.701, "structure_is_from": "the Materials Project"}], "energy_above_that_mixture_meV_per_atom": -26}, "structure": {"cell": {"a": 6.563, "c": 5.489}, "sites": [["Sr", "2a", 0, 0, 0], ["Ni", "4d", 0, 0.5, 0.25], ["P", "8j", 0.2608, 0.5, 0]], "relaxed_in": "r²SCAN", "before_relaxation": {"source": "a calculated one from the Alexandria database", "space_group": "I4/mmm", "cell": {"a": 6.608, "c": 5.531}, "sites": [["Sr", "2a", 0, 0, 0], ["Ni", "4d", 0, 0.5, 0.25], ["P", "8j", 0.2617, 0.5, 0]]}}, "notes_on_the_results": {"notes": ["Through its 16 P, Sr shares faces with 10 Sr and 8 Ni, edges with 4 Sr, and corners with 8 Ni. Through its 4 P, Ni shares faces with 4 Sr, edges with 2 Ni, and corners with 4 Sr.", "The NiP₂ in the mixture lies 20 meV per atom below a measured form, which is in space group C2/c (COD 1526196).", "Another structure of this formula, one from the Materials Project in space group Fddd, lies 1 meV per atom below the crystal, which counts as a tie, and has nearly the same volume.", "The relaxed crystal is itself among the listed phases, one built by analogy with a form of BaNi₂P₄.", "No lower state came from starting with parallel spins."]}, "run_times": {"relaxation_and_ground_state": ["The learned potential PET-OMat, first guess at the structure, which DFT may not use (7 atoms): 9 s on 4 vCPUs (AMD EPYC).", "r²SCAN single point, 5 runs (7 atoms): from 7 s (5×5×5 k-mesh, spin-polarised) to 11 s (9×9×9 k-mesh) on 4 vCPUs (AMD EPYC), summing to 41 s.", "r²SCAN relaxation (7 atoms, 7×7×7 k-mesh, 6 steps): 13 s on 4 vCPUs (AMD EPYC).", "r²SCAN single point with band energies (7 atoms, 360 k-points, bands at 163 k-points): 12 s on 4 vCPUs (AMD EPYC).", "Together these used 5.0 vCPU-minutes."]}}